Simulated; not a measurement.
{"formula": "BaZrSe3", "space_group": "P6_3/mmc", "property": "surface energy and work function", "of": {"face": "(1 0 -1 1)", "terminations": ["half a plane of Se, with Zr at 0.34 Å beneath it as cut", "half a plane of Se, with BaSe at 1.48 Å beneath it as cut"]}, "method": {"name": "r²SCAN+rVV10 on a slab", "program": "dft", "known_error": "In our r²SCAN tests, work functions were 0.2 eV too low on average and up to 0.7 (37 faces of 16 crystals), and five elements' mean surface energies within 21% of measurement; compounds' are untested."}, "notes": ["The surface stress is rough: in our test on one face of a metal, it went from 0.8 to 1.9 N/m with the mesh and the thickness.", "The cut leaves half of one plane on each side, and a face that ends in a whole plane can have very different values.", "The cut breaks 15.7 Ba–Se (3.58 to 3.76 Å), 4.7 Zr–Se (2.68 Å) and 1.6 Zr–Zr (3.19 Å) bonds per nm², for the two new faces together.", "The slab's two sides differ, so its energy and stress are their means, and any pair of numbers is in the order of the terminations.", "The slab is bare and stoichiometric. A learned potential (PET-OMat) chose its cut and starting positions, from which r²SCAN+rVV10 relaxed it, with its middle held. A reconstruction may have been missed, and no other thickness was tried.", "The remaining notes are on the crystal's structure and ground state.", "A real form can lie above another if it is made at high pressure or temperature. DFT can also misrank two forms, as r²SCAN puts rutile above anatase, and hcp Co above bcc."], "caution": "Some of these results are doubtful; see the notes after them.", "structure": {"cell": {"a": 7.161, "c": 6.389}, "sites": [["Ba", "2c", "1/3", "2/3", 0.25], ["Zr", "2a", 0, 0, 0], ["Se", "6h", 0.8268, 0.6536, 0.25]], "relaxed_in": "r²SCAN+rVV10", "starting_structure": "a calculated one from the Materials Project", "slab": {"atoms": 30, "thickness_A": 13.3, "surface_cell": {"a": 7.16, "b": 9.6, "gamma": 68.1}}}, "values": {"mean_surface_energy_J_per_m2": 0.53, "work_function_eV": null, "mean_tensile_surface_stress_averaged_over_directions_N_per_m": 0.7, "outer_atoms_move_out_from_slab_middle_A": [{"Se": 0.27}, {"Se": -0.43}]}, "ground_state": {"method": "r²SCAN+rVV10", "program": "dft", "energy_above_hull_meV_per_atom": 76, "magnetic_order": "none"}, "notes_on_the_results": {"notes": ["The crystal has next to no gap, but the slab has one of 0.43 eV, and its Fermi level is taken at the middle of that. So its levels are unreliable, and aren't given as values.", "Relaxing moves Se atoms by up to 2.0 Å, so the values are of a face that has rearranged, and may no longer end as it was cut.", "Relaxed in a learned potential, the crystal itself gains a little by distorting, which may have lowered this surface energy by up to 0.02 J/m².", "The remaining notes are on the crystal's structure and ground state.", "The crystal lies 76 meV per atom above another structure of this formula, one from the Materials Project in space group Pnma.", "The ground state's bands, in r²SCAN+rVV10, touch or overlap only slightly, and that functional can close a real gap."]}, "run_times": {"this_property": ["The learned potential PET-OMat, first guess at the structure, which DFT may not use (10 atoms): 9 s on 4 vCPUs (AMD EPYC).", "The learned potential PET-OMat, screening and relaxations of candidate slabs, 4 runs (at most 112 atoms): from 2.1 min (1 face) to 6.1 min (12 faces) on 16 vCPUs (Intel Xeon), summing to 13 min.", "r²SCAN+rVV10 relaxation in a fixed cell, 3 runs (cell with vacuum, 6 steps): from 91 s (30 atoms, 24 k-points) to 2.2 min (40 atoms, 18 k-points) on 16 vCPUs (AMD EPYC), summing to 5.6 min.", "r²SCAN+rVV10 single point, 6 runs: from 24 s (10 atoms, 756 k-points) to 2.3 min (40 atoms, 36 k-points, cell with vacuum) on 16 vCPUs (AMD EPYC), summing to 7.9 min.", "r²SCAN+rVV10 single point with band energies, 3 runs (cell with vacuum): from 1.8 min (30 atoms, 48 k-points, bands at 17 k-points) to 3.8 min (40 atoms, 32 k-points, bands at 17 k-points) on 16 vCPUs (AMD EPYC), summing to 9.2 min.", "Together these used 9.5 vCPU-hours.", "These runs were for 3 cuts of its faces together."]}}